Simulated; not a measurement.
{"formula": "Ba3V4O13", "space_group": "C2/c", "property": "Seebeck coefficient against doping and temperature", "of": {"carriers": "holes"}, "method": {"name": "Boltzmann equation at a constant relaxation time, on HSE06's bands with spin–orbit coupling, as our own script fitted them to its levels and r²SCAN's", "program": "The DFT code and BoltzTraP2 26.3.1", "known_error": "In our only tests with gaps over 1 eV in r²SCAN, on three oxides and TiCoSb, whose gaps reach 2.2 eV, it fell short of all 14 measured coefficients, typically by a third. Our checks add no k-points between the lines that a note describes, so a value can occasionally be off by several times what they show, above all where many bands cross near an edge, as in a supercell."}, "notes": ["Each mass is that of one parabolic band with as many holes and the same conductivity or Seebeck coefficient.", "While one sign of carrier conducts, the coefficient depends on how the relaxation time changes with energy, and not on its length. The second set of values has scattering in proportion to the density of states, which in doped crystals missed measurements by more, nearly always falling short, and sometimes had the wrong sign.", "The highest power factor is sought among the dopings of 10¹⁷ to 10²¹ per cm³ that give the coefficient the carriers' own sign, and leave the Fermi level within 0.5 eV of the gap.", "Doping only moves the Fermi level in the static crystal's bands, which is crude at 10²¹ per cm³. Phonon drag and polarons are left out, and whether the crystal can be so doped or so heated isn't calculated.", "The remaining notes are on the crystal's structure and ground state.", "In our tests on thirteen oxides of pentavalent V, the gap in r²SCAN was from 13% narrower than the measured one to 30% wider, and more often wider."], "caution": "Some of these results are doubtful; see the notes after them.", "values": {"net_doping_per_cm3": [1e+18, 1e+19, 1e+20, 1e+21], "seebeck_coefficient_microvolt_per_K": {"300 K": [754, 556, 357, 153], "600 K": [779, 581, 382, 177], "900 K": [797, 599, 400, 197]}, "seebeck_coefficient_with_scattering_by_density_of_states_microvolt_per_K": {"300 K": [762, 564, 366, 170], "600 K": [795, 596, 398, 194], "900 K": [807, 609, 410, 206]}, "seebeck_coefficient_by_axis_microvolt_per_K": {"best conducting": {"300 K": [761, 563, 364, 158], "600 K": [780, 581, 382, 176], "900 K": [793, 595, 396, 192]}, "second": {"300 K": [705, 506, 307, 105], "600 K": [774, 576, 378, 185], "900 K": [821, 623, 425, 231]}, "third": {"300 K": [708, 510, 311, 107], "600 K": [777, 579, 381, 189], "900 K": [854, 655, 458, 270]}}, "conductivity_over_relaxation_time_1e18_per_ohm_m_s": {"300 K": [0.004, 0.04, 0.4, 3.7], "600 K": [0.0029, 0.029, 0.29, 2.6], "900 K": [0.0022, 0.022, 0.22, 2.0]}, "conductivity_over_relaxation_time_by_axis_1e18_per_ohm_m_s": {"best conducting": {"300 K": [0.011, 0.11, 1.1, 10], "600 K": [0.0078, 0.078, 0.77, 7.1], "900 K": [0.0058, 0.058, 0.58, 5.3]}, "second": {"300 K": [0.0012, 0.012, 0.12, 0.85], "600 K": [0.00068, 0.0068, 0.067, 0.58], "900 K": [0.00054, 0.0054, 0.053, 0.49]}, "third": {"300 K": [0.00033, 0.0033, 0.032, 0.24], "600 K": [0.00018, 0.0018, 0.018, 0.16], "900 K": [0.00016, 0.0016, 0.016, 0.15]}}, "fermi_level_below_the_valence_band_top_eV": {"300 K": [-0.18, -0.12, -0.06, 0.01], "600 K": [-0.4, -0.28, -0.16, -0.03], "900 K": [-0.63, -0.45, -0.27, -0.08]}, "conductivity_mass_in_electron_masses": {"300 K": [7.0, 7.0, 7.0, 7.6], "600 K": [9.7, 9.8, 9.8, 11], "900 K": [13, 13, 13, 14]}, "seebeck_mass_in_electron_masses": {"300 K": [7.5, 7.5, 7.4, 6.3], "600 K": [4.6, 4.6, 4.5, 3.9], "900 K": [3.5, 3.5, 3.5, 3.1]}, "highest_power_factor_over_relaxation_time_1e10_W_per_m_K2_s": {"300 K": 9.2, "600 K": 8.4, "900 K": 7.7}, "doping_at_that_power_factor_per_cm3": {"300 K": 7e+20, "600 K": 8e+20, "900 K": 1e+21}, "seebeck_coefficient_at_that_power_factor_microvolt_per_K": {"300 K": 191, "600 K": 198, "900 K": 201}, "gap_of_these_bands_eV": 4.56}, "structure": {"cell": {"a": 15.966, "b": 8.878, "c": 10.243, "beta": 111.6}, "sites": [["Ba", "4e", 0, 0.1001, 0.25], ["Ba", "8f", 0.2028, 0.1713, 0.6899], ["V", "8f", 0.0904, 0.1929, -0.0018], ["V", "8f", 0.1108, 0.4769, 0.3646], ["O", "4e", 0, 0.4228, 0.25], ["O", "8f", 0.0198, 0.1585, 0.5459], ["O", "8f", 0.1107, 0.3933, -0.0063], ["O", "8f", 0.1297, 0.096, 0.8914], ["O", "8f", 0.1438, 0.1379, 0.166], ["O", "8f", 0.162, 0.3188, 0.4357], ["O", "8f", 0.1668, 0.4517, 0.7725]], "relaxed_in": "r²SCAN", "starting_structure": "a measured one from the Crystallography Open Database"}, "ground_state": {"method": "r²SCAN", "program": "dft", "energy_above_hull_meV_per_atom": 2, "magnetic_order": "none"}, "notes_on_the_results": {"notes": ["The holes are so heavy that they may hop rather than move in bands, which the calculation assumes.", "The bands are r²SCAN's, corrected by a fit to HSE06's own levels at 31 k-points. Near the edges the fit misses a point that is left out of it by about 2 meV, on average.", "The bands have a gap of 4.56 eV, against a gap of 3.38 eV in r²SCAN with spin–orbit coupling.", "Within 0.3 eV of their top, the valence bands have maxima at the zone-boundary point k = (0, 0, 0.5) (one valley, shared by 2 bands), at Γ (one valley, shared by 2 bands, 0.16 eV lower) and at the zone-boundary point k = (0, 0, 0.5) (one valley, 0.29 eV lower). Here k is in the reciprocal axes of the conventional cell. Valleys with a barrier of under 15 meV between them count as one. Where two bands cross, the interpolation can make the crossing look like a valley.", "The sums count the calculated bands' states within 1.2 eV of the band edges, with BoltzTraP2's limit on the Fermi function's argument (fd._FD_XMAX) set to 60. For the second set, our script finds the mean squared velocity at each energy in bins of 0.005 meV, on up to eight randomly shifted k-meshes.", "BoltzTraP2 interpolated the bands from 454 k-points that symmetry leaves distinct, and misses further points near the edges by about 1 meV. The crystal's lattice planes lie up to 9.5 Å apart, so each k-point near a band edge was put on a line of 16 across the zone, at right angles to those planes. As a check, the sums were repeated with lines of half as many, and with a Fourier series that is smoother from one line to the next, each time with other random shifts. That changes the given tables of Seebeck coefficients and conductivities by 2% or less, with a coefficient's size taken as at least 86 μV/K and at most 500.", "The values without an axis are for grains of all orientations side by side. In so low a symmetry the axes are the conductivity's principal ones, which are found anew at each doping and temperature. It can conduct under 5% as well along the third as it does at best, so the coefficient there is of little use."]}, "run_times": {"this_property": ["r²SCAN+SOC single point with band energies, 14 runs (40 atoms, 18 k-points): from 32 s (bands at 4 k-points) to 4.4 min (bands at 43 k-points) on 16 vCPUs, summing to 37 min.", "Gaussian-process model of a hybrid's correction to the bands, 3 runs: 1 to 3 s each on 4 vCPUs (AMD EPYC), summing to 6 s.", "HSE06+SOC single point with band energies, 5 runs (40 atoms, 9 k-points, light settings): from 4.1 min (bands at 4 k-points) to 6.5 min (bands at 6 k-points) on 32 vCPUs (AMD EPYC), summing to 26 min.", "BoltzTraP2, band interpolation and Boltzmann transport, 3 runs (40 atoms, 38 bands): from 34 s (454 irreducible k-points) to 36 s (230 irreducible k-points) on 4 vCPUs (AMD EPYC), summing to 1.8 min.", "BoltzTraP2, band interpolation and search for valleys (40 atoms, 38 bands, 33 irreducible k-points): 2 s on 4 vCPUs (AMD EPYC).", "Together these used 24 vCPU-hours."]}}